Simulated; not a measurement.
{"material": "amorphous In₀.₆Si₀.₄O₁.₇ on 4H-SiC", "family": "amorphous insulators on GaN and silicon carbide", "design": {"channel": "4H-SiC", "host": "In", "guest": "Si", "share": 0.4, "nitrogen": 0}, "what": "one periodic stack of amorphous In₀.₆Si₀.₄O₁.₇ and 4H-SiC(0001), with two interfaces", "formula": "In24C120H24O80Si136", "method": "Quenched from the melt with the learned potential PET-MAD, and partly relaxed in r²SCAN with the channel's inner planes held. The barriers use this stack's line-up, HSE06 edges for the channel, and dielectric-dependent PBE0 edges for the vibrating glass. The channel is two mirrored halves, whose backs are capped with hydrogen and face each other across a gap.", "check_against_measurements": {"summary": "Barriers for holes were compared with 18 photoemission values from three groups, mostly of simple oxides on GaN. A change of insulator within one group's values was 0.63 eV off, against 1.03 eV for predicting no change, but among the metal oxides alone it was hardly better than predicting no change. Barriers for electrons failed the same check (1.6 eV off, no better than no change), and oxynitrides, the interface's own dipole and the other properties are unchecked.", "properties": {"barrier for holes": {"bar": "missed, with an error in a change of 0.63 eV, where 0.5 was allowed and predicting no change gives 1.03", "least_change_taken_as_resolved": "0.65 eV"}}, "failed": {"barrier for electrons": "an error in a change of 1.63 eV, against a bar of 0.50 and 1.60 for predicting no change"}}, "known_limit": "Against 12 measured cases on GaN and SiC, ten of this method's conduction edges were within about 0.8 eV, as often high as low. MgO's was about 3 eV too low, and that of an oxide of Al and Ti 1.5 eV too high. So a change in the barrier for electrons between insulators was no better than predicting none.", "caveats": ["By our own rule, a cell is partly crystallised if its cations' strongest Bragg peak is over half a perfect crystal's. Glassy ones have 0.15 to 0.4 of it, and some lie between.", "The hybrid's gaps of these glasses can miss those of real films by about 2 eV either way. Silica's is 9.9 eV against a measured 8.9 (Afanas'ev and Stesmans, 2000), and MgO's barriers on GaN are 2.3 eV for holes and 0.1 for electrons, against a measured 1.2 and 2.8 (Supardan and colleagues, 2019)."], "quench_ps": 13.8, "partly_crystallised": false, "strongest_bragg_peak_of_the_cations": 0.173, "barriers_ev": {"electrons": -0.409, "holes": 1.853}, "r2scan_gap_at_one_k_point_ev": 2.353, "largest_force_left_ev_angstrom": 0.076, "structure_from_learned_potential": {"lattice_angstrom": [[9.228, 5.328, 0.0], [-9.228, 5.328, 0.0], [0.0, 0.0, 45.14]], "sites_fractional": [["Si", 0.0021, 0.5031, 0.6049], ["Si", 0.1602, 0.8293, 0.6109], ["Si", 0.0017, 0.0016, 0.6057], ["Si", 0.168, 0.3332, 0.6066], ["Si", 0.333, 0.6697, 0.6093], ["Si", 0.3295, 0.166, 0.608], ["Si", 0.5014, 0.5002, 0.6083], ["Si", 0.6642, 0.8327, 0.607], ["Si", 0.4996, 0.0053, 0.6072], ["Si", 0.672, 0.3376, 0.6054], ["Si", 0.8318, 0.6669, 0.6062], ["Si", 0.835, 0.1726, 0.607], ["C", 0.1686, 0.6704, 0.594], ["C", 0.3283, 0.9983, 0.5949], ["C", 0.1676, 0.1683, 0.592], ["C", 0.3348, 0.5025, 0.5946], ["C", 0.4986, 0.8361, 0.594], ["C", 0.5002, 0.3323, 0.5945], ["C", 0.6642, 0.6664, 0.5929], ["C", 0.833, 0.0026, 0.5943], ["C", 0.6677, 0.1688, 0.5926], ["C", 0.8349, 0.5024, 0.5914], ["C", 0.0001, 0.8341, 0.5935], ["C", 0.0028, 0.3349, 0.5925], ["Si", 0.1675, 0.6681, 0.5518], ["Si", 0.3315, 0.9991, 0.5522], ["Si", 0.1671, 0.1669, 0.5509], ["Si", 0.3337, 0.5009, 0.552], ["Si", 0.4992, 0.8335, 0.5518], ["Si", 0.4998, 0.333, 0.5517], ["Si", 0.6657, 0.6663, 0.5514], ["Si", 0.8331, 0.0005, 0.5516], ["Si", 0.6668, 0.1668, 0.551], ["Si", 0.8335, 0.5004, 0.5505], ["Si", 0.0007, 0.8334, 0.5516], ["Si", 0.0006, 0.3333, 0.551], ["C", 0.1667, 0.5, 0.5375], ["C", 0.3333, 0.8333, 0.5375], ["C", 0.1667, 1.0, 0.5375], ["C", 0.3333, 0.3333, 0.5375], ["C", 0.5, 0.6667, 0.5375], ["C", 0.5, 0.1667, 0.5375], ["C", 0.6667, 0.5, 0.5375], ["C", 0.8333, 0.8333, 0.5375], ["C", 0.6667, 1.0, 0.5375], ["C", 0.8333, 0.3333, 0.5375], ["C", 0.0, 0.6667, 0.5375], ["C", 0.0, 0.1667, 0.5375], ["Si", 0.1667, 0.5, 0.4955], ["Si", 0.3333, 0.8333, 0.4955], ["Si", 0.1667, 1.0, 0.4955], ["Si", 0.3333, 0.3333, 0.4955], ["Si", 0.5, 0.6667, 0.4955], ["Si", 0.5, 0.1667, 0.4955], ["Si", 0.6667, 0.5, 0.4955], ["Si", 0.8333, 0.8333, 0.4955], ["Si", 0.6667, 1.0, 0.4955], ["Si", 0.8333, 0.3333, 0.4955], ["Si", 0.0, 0.6667, 0.4955], ["Si", 0.0, 0.1667, 0.4955], ["C", 0.1667, 0.6667, 0.4816], ["C", 0.3333, 0.0, 0.4816], ["C", 0.1667, 0.1667, 0.4816], ["C", 0.3333, 0.5, 0.4816], ["C", 0.5, 0.8333, 0.4816], ["C", 0.5, 0.3333, 0.4816], ["C", 0.6667, 0.6667, 0.4816], ["C", 0.8333, 0.0, 0.4816], ["C", 0.6667, 0.1667, 0.4816], ["C", 0.8333, 0.5, 0.4816], ["C", 0.0, 0.8333, 0.4816], ["C", 0.0, 0.3333, 0.4816], ["Si", 0.1667, 0.6667, 0.4397], ["Si", 0.3333, 0.0, 0.4397], ["Si", 0.1667, 0.1667, 0.4397], ["Si", 0.3333, 0.5, 0.4397], ["Si", 0.5, 0.8333, 0.4397], ["Si", 0.5, 0.3333, 0.4397], ["Si", 0.6667, 0.6667, 0.4397], ["Si", 0.8333, 0.0, 0.4397], ["Si", 0.6667, 0.1667, 0.4397], ["Si", 0.8333, 0.5, 0.4397], ["Si", 0.0, 0.8333, 0.4397], ["Si", 0.0, 0.3333, 0.4397], ["C", 1.0, 0.5, 0.4259], ["C", 0.1667, 0.8333, 0.4259], ["C", 0.0, 0.0, 0.4259], ["C", 0.1667, 0.3333, 0.4259], ["C", 0.3333, 0.6667, 0.4259], ["C", 0.3333, 0.1667, 0.4259], ["C", 0.5, 0.5, 0.4259], ["C", 0.6667, 0.8333, 0.4259], ["C", 0.5, 1.0, 0.4259], ["C", 0.6667, 0.3333, 0.4259], ["C", 0.8333, 0.6667, 0.4259], ["C", 0.8333, 0.1667, 0.4259], ["Si", 1.0, 0.5, 0.384], ["Si", 0.1667, 0.8333, 0.384], ["Si", 0.0, 0.0, 0.384], ["Si", 0.1667, 0.3333, 0.384], ["Si", 0.3333, 0.6667, 0.384], ["Si", 0.3333, 0.1667, 0.384], ["Si", 0.5, 0.5, 0.384], ["Si", 0.6667, 0.8333, 0.384], ["Si", 0.5, 1.0, 0.384], ["Si", 0.6667, 0.3333, 0.384], ["Si", 0.8333, 0.6667, 0.384], ["Si", 0.8333, 0.1667, 0.384], ["C", 0.1667, 0.6667, 0.37], ["C", 0.3333, 0.0, 0.37], ["C", 0.1667, 0.1667, 0.37], ["C", 0.3333, 0.5, 0.37], ["C", 0.5, 0.8333, 0.37], ["C", 0.5, 0.3333, 0.37], ["C", 0.6667, 0.6667, 0.37], ["C", 0.8333, 0.0, 0.37], ["C", 0.6667, 0.1667, 0.37], ["C", 0.8333, 0.5, 0.37], ["C", 0.0, 0.8333, 0.37], ["C", 0.0, 0.3333, 0.37], ["H", 0.1667, 0.6667, 0.3463], ["H", 0.3333, 0.0, 0.3463], ["H", 0.1667, 0.1667, 0.3463], ["H", 0.3333, 0.5, 0.3463], ["H", 0.5, 0.8333, 0.3463], ["H", 0.5, 0.3333, 0.3463], ["H", 0.6667, 0.6667, 0.3463], ["H", 0.8333, 0.0, 0.3463], ["H", 0.6667, 0.1667, 0.3463], ["H", 0.8333, 0.5, 0.3463], ["H", 0.0, 0.8333, 0.3463], ["H", 0.0, 0.3333, 0.3463], ["Si", 0.0026, 0.5055, 0.0023], ["Si", 0.1644, 0.835, 0.0006], ["Si", 0.0013, 0.0072, 0.9993], ["Si", 0.1698, 0.3431, 0.002], ["Si", 0.336, 0.6733, 0.0031], ["Si", 0.3331, 0.1714, 0.9993], ["Si", 0.5055, 0.5096, 0.9991], ["Si", 0.6677, 0.8418, 0.9998], ["Si", 0.4968, 0.0041, 0.999], ["Si", 0.6625, 0.338, 0.9971], ["Si", 0.8382, 0.6719, 0.9995], ["Si", 0.8338, 0.1739, 0.9981], ["C", 0.1675, 0.6708, 0.0157], ["C", 0.3322, 0.0047, 0.0135], ["C", 0.1687, 0.1738, 0.0134], ["C", 0.338, 0.5063, 0.0149], ["C", 0.5017, 0.8407, 0.0141], ["C", 0.4988, 0.3384, 0.0131], ["C", 0.6711, 0.6746, 0.0132], ["C", 0.8341, 0.0076, 0.0132], ["C", 0.6658, 0.1714, 0.0121], ["C", 0.833, 0.5023, 0.013], ["C", 0.0002, 0.839, 0.014], ["C", 0.9996, 0.3367, 0.0144], ["Si", 0.1666, 0.6674, 0.0567], ["Si", 0.3333, 0.0011, 0.0555], ["Si", 0.1673, 0.1678, 0.0556], ["Si", 0.3345, 0.5006, 0.0563], ["Si", 0.5007, 0.8351, 0.056], ["Si", 0.4998, 0.334, 0.0551], ["Si", 0.6677, 0.6681, 0.0553], ["Si", 0.8333, 0.0014, 0.0553], ["Si", 0.6665, 0.1676, 0.0547], ["Si", 0.8328, 0.5001, 0.0554], ["Si", 0.9997, 0.8343, 0.0556], ["Si", 0.9992, 0.3331, 0.0561], ["C", 0.1667, 0.5, 0.0696], ["C", 0.3333, 0.8333, 0.0696], ["C", 0.1667, 1.0, 0.0696], ["C", 0.3333, 0.3333, 0.0696], ["C", 0.5, 0.6667, 0.0696], ["C", 0.5, 0.1667, 0.0696], ["C", 0.6667, 0.5, 0.0696], ["C", 0.8333, 0.8333, 0.0696], ["C", 0.6667, 1.0, 0.0696], ["C", 0.8333, 0.3333, 0.0696], ["C", 0.0, 0.6667, 0.0696], ["C", 0.0, 0.1667, 0.0696], ["Si", 0.1667, 0.5, 0.1116], ["Si", 0.3333, 0.8333, 0.1116], ["Si", 0.1667, 1.0, 0.1116], ["Si", 0.3333, 0.3333, 0.1116], ["Si", 0.5, 0.6667, 0.1116], ["Si", 0.5, 0.1667, 0.1116], ["Si", 0.6667, 0.5, 0.1116], ["Si", 0.8333, 0.8333, 0.1116], ["Si", 0.6667, 1.0, 0.1116], ["Si", 0.8333, 0.3333, 0.1116], ["Si", 0.0, 0.6667, 0.1116], ["Si", 0.0, 0.1667, 0.1116], ["C", 0.1667, 0.6667, 0.1255], ["C", 0.3333, 0.0, 0.1255], ["C", 0.1667, 0.1667, 0.1255], ["C", 0.3333, 0.5, 0.1255], ["C", 0.5, 0.8333, 0.1255], ["C", 0.5, 0.3333, 0.1255], ["C", 0.6667, 0.6667, 0.1255], ["C", 0.8333, 0.0, 0.1255], ["C", 0.6667, 0.1667, 0.1255], ["C", 0.8333, 0.5, 0.1255], ["C", 0.0, 0.8333, 0.1255], ["C", 0.0, 0.3333, 0.1255], ["Si", 0.1667, 0.6667, 0.1673], ["Si", 0.3333, 0.0, 0.1673], ["Si", 0.1667, 0.1667, 0.1673], ["Si", 0.3333, 0.5, 0.1673], ["Si", 0.5, 0.8333, 0.1673], ["Si", 0.5, 0.3333, 0.1673], ["Si", 0.6667, 0.6667, 0.1673], ["Si", 0.8333, 0.0, 0.1673], ["Si", 0.6667, 0.1667, 0.1673], ["Si", 0.8333, 0.5, 0.1673], ["Si", 0.0, 0.8333, 0.1673], ["Si", 0.0, 0.3333, 0.1673], ["C", 1.0, 0.5, 0.1812], ["C", 0.1667, 0.8333, 0.1812], ["C", 0.0, 0.0, 0.1812], ["C", 0.1667, 0.3333, 0.1812], ["C", 0.3333, 0.6667, 0.1812], ["C", 0.3333, 0.1667, 0.1812], ["C", 0.5, 0.5, 0.1812], ["C", 0.6667, 0.8333, 0.1812], ["C", 0.5, 1.0, 0.1812], ["C", 0.6667, 0.3333, 0.1812], ["C", 0.8333, 0.6667, 0.1812], ["C", 0.8333, 0.1667, 0.1812], ["Si", 1.0, 0.5, 0.2231], ["Si", 0.1667, 0.8333, 0.2231], ["Si", 0.0, 0.0, 0.2231], ["Si", 0.1667, 0.3333, 0.2231], ["Si", 0.3333, 0.6667, 0.2231], ["Si", 0.3333, 0.1667, 0.2231], ["Si", 0.5, 0.5, 0.2231], ["Si", 0.6667, 0.8333, 0.2231], ["Si", 0.5, 1.0, 0.2231], ["Si", 0.6667, 0.3333, 0.2231], ["Si", 0.8333, 0.6667, 0.2231], ["Si", 0.8333, 0.1667, 0.2231], ["C", 0.1667, 0.6667, 0.2371], ["C", 0.3333, 0.0, 0.2371], ["C", 0.1667, 0.1667, 0.2371], ["C", 0.3333, 0.5, 0.2371], ["C", 0.5, 0.8333, 0.2371], ["C", 0.5, 0.3333, 0.2371], ["C", 0.6667, 0.6667, 0.2371], ["C", 0.8333, 0.0, 0.2371], ["C", 0.6667, 0.1667, 0.2371], ["C", 0.8333, 0.5, 0.2371], ["C", 0.0, 0.8333, 0.2371], ["C", 0.0, 0.3333, 0.2371], ["H", 0.1667, 0.6667, 0.2608], ["H", 0.3333, 0.0, 0.2608], ["H", 0.1667, 0.1667, 0.2608], ["H", 0.3333, 0.5, 0.2608], ["H", 0.5, 0.8333, 0.2608], ["H", 0.5, 0.3333, 0.2608], ["H", 0.6667, 0.6667, 0.2608], ["H", 0.8333, 0.0, 0.2608], ["H", 0.6667, 0.1667, 0.2608], ["H", 0.8333, 0.5, 0.2608], ["H", 0.0, 0.8333, 0.2608], ["H", 0.0, 0.3333, 0.2608], ["O", 0.8218, 0.6559, 0.6413], ["O", 0.1051, 0.0065, 0.8066], ["O", 0.7324, 0.4671, 0.8532], ["O", 0.5345, 0.6055, 0.8117], ["O", 0.5868, 0.2055, 0.693], ["O", 0.8141, 0.8016, 0.817], ["O", 0.293, 0.101, 0.7569], ["O", 0.8407, 0.1897, 0.9616], ["O", 0.7034, 0.0902, 0.9097], ["Si", 0.0185, 0.8833, 0.895], ["In", 0.1257, 0.1706, 0.9329], ["O", 0.023, 0.0176, 0.642], ["Si", 0.639, 0.471, 0.881], ["O", 0.052, 0.7519, 0.9035], ["O", 0.0746, 0.7561, 0.71], ["In", 0.2864, 0.9673, 0.9358], ["O", 0.3269, 0.1671, 0.9617], ["In", 0.9636, 0.5164, 0.832], ["Si", 0.1505, 0.0943, 0.7747], ["O", 0.6604, 0.8481, 0.9634], ["O", 0.3311, 0.668, 0.6455], ["O", 0.1601, 0.7743, 0.8316], ["In", 0.7676, 0.3036, 0.7306], ["Si", 0.9695, 0.9398, 0.8296], ["In", 0.2922, 0.4721, 0.8033], ["O", 0.0655, 0.536, 0.8698], ["O", 0.7, 0.3493, 0.6423], ["O", 0.8298, 0.8864, 0.6869], ["O", 0.3306, 0.5133, 0.7562], ["In", 0.9305, 0.0575, 0.7171], ["O", 0.8707, 0.6911, 0.7478], ["In", 0.6799, 0.2168, 0.874], ["O", 0.5465, 0.3049, 0.8939], ["O", 0.193, 0.5218, 0.6954], ["In", 0.416, 0.3572, 0.7503], ["O", 0.4936, 0.3263, 0.794], ["O", 0.1723, 0.3719, 0.9652], ["O", 0.1703, 0.3127, 0.6435], ["In", 0.2367, 0.7308, 0.6848], ["O", 0.7276, 0.5625, 0.9102], ["O", 0.9958, 0.238, 0.9117], ["O", 0.3392, 0.7635, 0.7343], ["In", 0.5824, 0.3933, 0.6781], ["O", 0.9273, 0.062, 0.8386], ["O", 0.1246, 0.7765, 0.7704], ["Si", 0.0164, 0.6821, 0.7438], ["O", 0.5392, 0.538, 0.8708], ["O", 0.8354, 0.3595, 0.9142], ["O", 0.1676, 0.0268, 0.9077], ["In", 0.2301, 0.7461, 0.8742], ["O", 0.4992, 0.4875, 0.6446], ["In", 0.5064, 0.1405, 0.8021], ["O", 0.4144, 0.3856, 0.7029], ["O", 0.3253, 0.6618, 0.9667], ["Si", 0.7174, 0.5804, 0.7329], ["O", 0.9299, 0.2369, 0.7965], ["Si", 0.9656, 0.226, 0.8306], ["Si", 0.2209, 0.7689, 0.7989], ["In", 0.9399, 0.7687, 0.6762], ["O", 0.2977, 0.3469, 0.9126], ["O", 0.3756, 0.8939, 0.9046], ["O", 0.8538, 0.5151, 0.7968], ["O", 0.6237, 0.8752, 0.7941], ["Si", 0.8525, 0.3544, 0.6567], ["O", 0.9803, 0.5162, 0.7435], ["In", 0.1739, 0.4188, 0.8841], ["O", 0.9906, 0.4907, 0.6409], ["O", 0.0287, 0.5122, 0.9653], ["O", 0.6105, 0.1313, 0.7608], ["O", 0.8453, 0.6679, 0.9632], ["In", 0.5174, 0.7415, 0.743], ["O", 0.9273, 0.239, 0.7353], ["In", 0.9194, 0.5688, 0.9293], ["O", 0.6578, 0.8269, 0.6426], ["Si", 0.6478, 0.7809, 0.8182], ["O", 0.8733, 0.279, 0.8502], ["O", 0.1244, 0.1497, 0.6925], ["O", 0.373, 0.9161, 0.7912], ["O", 0.5019, 0.0301, 0.6427], ["O", 0.1412, 0.3407, 0.838], ["In", 0.6723, 0.5132, 0.8084], ["O", 0.6503, 0.4068, 0.7388], ["In", 0.5444, 0.8993, 0.9298], ["O", 0.0033, 0.0231, 0.7563], ["In", 0.7753, 0.0678, 0.7726], ["O", 0.8808, 0.8783, 0.9095], ["O", 0.3506, 0.6258, 0.8665], ["In", 0.4827, 0.3529, 0.9353], ["O", 0.6216, 0.8086, 0.8526], ["Si", 0.6661, 0.8533, 0.678], ["O", 0.5998, 0.6032, 0.7506], ["O", 0.4789, 0.9946, 0.9627], ["In", 0.7205, 0.7272, 0.936], ["In", 0.1265, 0.445, 0.7381], ["O", 0.7158, 0.9361, 0.7367], ["O", 0.5557, 0.7313, 0.909], ["In", 0.3639, 0.5177, 0.6757], ["Si", 0.5166, 0.6779, 0.8747], ["O", 0.2175, 0.2683, 0.7797], ["O", 0.8395, 0.2044, 0.6431], ["O", 0.1409, 0.8113, 0.6473], ["O", 0.5347, 0.7147, 0.6942], ["O", 0.865, 0.3896, 0.6903], ["Si", 0.1841, 0.5242, 0.952], ["O", 0.3746, 0.9519, 0.6941], ["O", 0.1811, 0.5562, 0.9186], ["O", 0.5358, 0.098, 0.8433], ["O", 0.0059, 0.0193, 0.964], ["O", 0.7405, 0.5946, 0.6971], ["Si", 0.8476, 0.222, 0.9258], ["Si", 0.53, 0.0481, 0.6781], ["O", 0.5188, 0.5265, 0.9629], ["O", 0.6498, 0.3439, 0.9617], ["O", 0.6473, 0.9949, 0.6839], ["O", 0.3072, 0.1686, 0.6448], ["Si", 0.1575, 0.1615, 0.6583], ["In", 0.3774, 0.9672, 0.7437], ["O", 0.155, 0.8171, 0.9652], ["O", 0.0154, 0.8903, 0.8593], ["O", 0.202, 0.606, 0.7991]]}, "structure_after_r2scan": {"lattice_angstrom": [[9.228, 5.328, 0.0], [-9.228, 5.328, 0.0], [0.0, 0.0, 45.14]], "sites_fractional": [["Si", 0.0014, 0.4992, 0.6051], ["Si", 0.1602, 0.8258, 0.6104], ["Si", 0.0015, 0.9989, 0.6056], ["Si", 0.168, 0.3299, 0.6064], ["Si", 0.3337, 0.6647, 0.6086], ["Si", 0.3298, 0.1629, 0.6078], ["Si", 0.5018, 0.4964, 0.6084], ["Si", 0.665, 0.8296, 0.6072], ["Si", 0.4995, 0.9997, 0.6076], ["Si", 0.6714, 0.3334, 0.6053], ["Si", 0.8315, 0.6638, 0.6064], ["Si", 0.8348, 0.168, 0.6064], ["C", 0.1682, 0.6664, 0.594], ["C", 0.3294, 0.9955, 0.5952], ["C", 0.1676, 0.1654, 0.5918], ["C", 0.335, 0.4985, 0.5943], ["C", 0.4993, 0.8326, 0.594], ["C", 0.5005, 0.3293, 0.5944], ["C", 0.6644, 0.6636, 0.5931], ["C", 0.8328, 0.999, 0.5941], ["C", 0.6665, 0.1645, 0.5927], ["C", 0.8348, 0.4993, 0.5917], ["C", 0.9997, 0.8312, 0.5935], ["C", 0.0028, 0.3321, 0.5925], ["Si", 0.1673, 0.6673, 0.5518], ["Si", 0.3317, 0.9986, 0.5522], ["Si", 0.1671, 0.1665, 0.5508], ["Si", 0.3339, 0.5001, 0.5519], ["Si", 0.4995, 0.833, 0.5519], ["Si", 0.4999, 0.3325, 0.5517], ["Si", 0.6657, 0.6658, 0.5515], ["Si", 0.833, 0.9998, 0.5516], ["Si", 0.6664, 0.166, 0.5511], ["Si", 0.8335, 0.5, 0.5507], ["Si", 0.0005, 0.8329, 0.5516], ["Si", 0.0008, 0.333, 0.551], ["C", 0.1667, 0.5, 0.5375], ["C", 0.3333, 0.8333, 0.5375], ["C", 0.1667, 1.0, 0.5375], ["C", 0.3333, 0.3333, 0.5375], ["C", 0.5, 0.6667, 0.5375], ["C", 0.5, 0.1667, 0.5375], ["C", 0.6667, 0.5, 0.5375], ["C", 0.8333, 0.8333, 0.5375], ["C", 0.6667, 1.0, 0.5375], ["C", 0.8333, 0.3333, 0.5375], ["C", 0.0, 0.6667, 0.5375], ["C", 0.0, 0.1667, 0.5375], ["Si", 0.1667, 0.5, 0.4955], ["Si", 0.3333, 0.8333, 0.4955], ["Si", 0.1667, 1.0, 0.4955], ["Si", 0.3333, 0.3333, 0.4955], ["Si", 0.5, 0.6667, 0.4955], ["Si", 0.5, 0.1667, 0.4955], ["Si", 0.6667, 0.5, 0.4955], ["Si", 0.8333, 0.8333, 0.4955], ["Si", 0.6667, 1.0, 0.4955], ["Si", 0.8333, 0.3333, 0.4955], ["Si", 0.0, 0.6667, 0.4955], ["Si", 0.0, 0.1667, 0.4955], ["C", 0.1667, 0.6667, 0.4816], ["C", 0.3333, 0.0, 0.4816], ["C", 0.1667, 0.1667, 0.4816], ["C", 0.3333, 0.5, 0.4816], ["C", 0.5, 0.8333, 0.4816], ["C", 0.5, 0.3333, 0.4816], ["C", 0.6667, 0.6667, 0.4816], ["C", 0.8333, 0.0, 0.4816], ["C", 0.6667, 0.1667, 0.4816], ["C", 0.8333, 0.5, 0.4816], ["C", 0.0, 0.8333, 0.4816], ["C", 0.0, 0.3333, 0.4816], ["Si", 0.1667, 0.6667, 0.4397], ["Si", 0.3333, 0.0, 0.4397], ["Si", 0.1667, 0.1667, 0.4397], ["Si", 0.3333, 0.5, 0.4397], ["Si", 0.5, 0.8333, 0.4397], ["Si", 0.5, 0.3333, 0.4397], ["Si", 0.6667, 0.6667, 0.4397], ["Si", 0.8333, 0.0, 0.4397], ["Si", 0.6667, 0.1667, 0.4397], ["Si", 0.8333, 0.5, 0.4397], ["Si", 0.0, 0.8333, 0.4397], ["Si", 0.0, 0.3333, 0.4397], ["C", 1.0, 0.5, 0.4259], ["C", 0.1667, 0.8333, 0.4259], ["C", 0.0, 0.0, 0.4259], ["C", 0.1667, 0.3333, 0.4259], ["C", 0.3333, 0.6667, 0.4259], ["C", 0.3333, 0.1667, 0.4259], ["C", 0.5, 0.5, 0.4259], ["C", 0.6667, 0.8333, 0.4259], ["C", 0.5, 1.0, 0.4259], ["C", 0.6667, 0.3333, 0.4259], ["C", 0.8333, 0.6667, 0.4259], ["C", 0.8333, 0.1667, 0.4259], ["Si", 1.0, 0.5, 0.384], ["Si", 0.1667, 0.8333, 0.384], ["Si", 0.0, 0.0, 0.384], ["Si", 0.1667, 0.3333, 0.384], ["Si", 0.3333, 0.6667, 0.384], ["Si", 0.3333, 0.1667, 0.384], ["Si", 0.5, 0.5, 0.384], ["Si", 0.6667, 0.8333, 0.384], ["Si", 0.5, 1.0, 0.384], ["Si", 0.6667, 0.3333, 0.384], ["Si", 0.8333, 0.6667, 0.384], ["Si", 0.8333, 0.1667, 0.384], ["C", 0.1667, 0.6667, 0.37], ["C", 0.3333, 0.0, 0.37], ["C", 0.1667, 0.1667, 0.37], ["C", 0.3333, 0.5, 0.37], ["C", 0.5, 0.8333, 0.37], ["C", 0.5, 0.3333, 0.37], ["C", 0.6667, 0.6667, 0.37], ["C", 0.8333, 0.0, 0.37], ["C", 0.6667, 0.1667, 0.37], ["C", 0.8333, 0.5, 0.37], ["C", 0.0, 0.8333, 0.37], ["C", 0.0, 0.3333, 0.37], ["H", 0.1667, 0.6667, 0.3463], ["H", 0.3333, 0.0, 0.3463], ["H", 0.1667, 0.1667, 0.3463], ["H", 0.3333, 0.5, 0.3463], ["H", 0.5, 0.8333, 0.3463], ["H", 0.5, 0.3333, 0.3463], ["H", 0.6667, 0.6667, 0.3463], ["H", 0.8333, 0.0, 0.3463], ["H", 0.6667, 0.1667, 0.3463], ["H", 0.8333, 0.5, 0.3463], ["H", 0.0, 0.8333, 0.3463], ["H", 0.0, 0.3333, 0.3463], ["Si", 0.0024, 0.5017, 0.0023], ["Si", 0.1625, 0.8309, 0.0008], ["Si", 0.9986, 0.0012, 0.9996], ["Si", 0.1678, 0.3383, 0.0017], ["Si", 0.3337, 0.6689, 0.0026], ["Si", 0.3313, 0.1657, 0.9995], ["Si", 0.5027, 0.5045, 0.9992], ["Si", 0.6655, 0.8367, 0.9997], ["Si", 0.4955, 0.9998, 0.9988], ["Si", 0.665, 0.3359, 0.9976], ["Si", 0.8362, 0.6684, 0.9999], ["Si", 0.8322, 0.1684, 0.9982], ["C", 0.1666, 0.6672, 0.0157], ["C", 0.3313, 0.0006, 0.0136], ["C", 0.167, 0.1695, 0.0132], ["C", 0.3361, 0.5025, 0.0147], ["C", 0.4998, 0.8364, 0.0139], ["C", 0.4984, 0.3342, 0.0127], ["C", 0.6686, 0.6702, 0.0133], ["C", 0.8321, 0.0028, 0.0132], ["C", 0.665, 0.1678, 0.0119], ["C", 0.8336, 0.4999, 0.0133], ["C", 0.9986, 0.8351, 0.0144], ["C", 0.9981, 0.3325, 0.0142], ["Si", 0.1664, 0.6668, 0.0566], ["Si", 0.3332, 0.0003, 0.0555], ["Si", 0.1669, 0.1671, 0.0555], ["Si", 0.3342, 0.5001, 0.0562], ["Si", 0.5002, 0.8343, 0.0558], ["Si", 0.4995, 0.3332, 0.0551], ["Si", 0.6672, 0.6675, 0.0554], ["Si", 0.8329, 0.0005, 0.0553], ["Si", 0.6662, 0.1668, 0.0547], ["Si", 0.8332, 0.4996, 0.0555], ["Si", 0.9993, 0.8335, 0.0558], ["Si", 0.999, 0.3324, 0.056], ["C", 0.1667, 0.5, 0.0696], ["C", 0.3333, 0.8333, 0.0696], ["C", 0.1667, 1.0, 0.0696], ["C", 0.3333, 0.3333, 0.0696], ["C", 0.5, 0.6667, 0.0696], ["C", 0.5, 0.1667, 0.0696], ["C", 0.6667, 0.5, 0.0696], ["C", 0.8333, 0.8333, 0.0696], ["C", 0.6667, 1.0, 0.0696], ["C", 0.8333, 0.3333, 0.0696], ["C", 0.0, 0.6667, 0.0696], ["C", 0.0, 0.1667, 0.0696], ["Si", 0.1667, 0.5, 0.1116], ["Si", 0.3333, 0.8333, 0.1116], ["Si", 0.1667, 1.0, 0.1116], ["Si", 0.3333, 0.3333, 0.1116], ["Si", 0.5, 0.6667, 0.1116], ["Si", 0.5, 0.1667, 0.1116], ["Si", 0.6667, 0.5, 0.1116], ["Si", 0.8333, 0.8333, 0.1116], ["Si", 0.6667, 1.0, 0.1116], ["Si", 0.8333, 0.3333, 0.1116], ["Si", 0.0, 0.6667, 0.1116], ["Si", 0.0, 0.1667, 0.1116], ["C", 0.1667, 0.6667, 0.1255], ["C", 0.3333, 0.0, 0.1255], ["C", 0.1667, 0.1667, 0.1255], ["C", 0.3333, 0.5, 0.1255], ["C", 0.5, 0.8333, 0.1255], ["C", 0.5, 0.3333, 0.1255], ["C", 0.6667, 0.6667, 0.1255], ["C", 0.8333, 0.0, 0.1255], ["C", 0.6667, 0.1667, 0.1255], ["C", 0.8333, 0.5, 0.1255], ["C", 0.0, 0.8333, 0.1255], ["C", 0.0, 0.3333, 0.1255], ["Si", 0.1667, 0.6667, 0.1673], ["Si", 0.3333, 0.0, 0.1673], ["Si", 0.1667, 0.1667, 0.1673], ["Si", 0.3333, 0.5, 0.1673], ["Si", 0.5, 0.8333, 0.1673], ["Si", 0.5, 0.3333, 0.1673], ["Si", 0.6667, 0.6667, 0.1673], ["Si", 0.8333, 0.0, 0.1673], ["Si", 0.6667, 0.1667, 0.1673], ["Si", 0.8333, 0.5, 0.1673], ["Si", 0.0, 0.8333, 0.1673], ["Si", 0.0, 0.3333, 0.1673], ["C", 1.0, 0.5, 0.1812], ["C", 0.1667, 0.8333, 0.1812], ["C", 0.0, 0.0, 0.1812], ["C", 0.1667, 0.3333, 0.1812], ["C", 0.3333, 0.6667, 0.1812], ["C", 0.3333, 0.1667, 0.1812], ["C", 0.5, 0.5, 0.1812], ["C", 0.6667, 0.8333, 0.1812], ["C", 0.5, 1.0, 0.1812], ["C", 0.6667, 0.3333, 0.1812], ["C", 0.8333, 0.6667, 0.1812], ["C", 0.8333, 0.1667, 0.1812], ["Si", 1.0, 0.5, 0.2231], ["Si", 0.1667, 0.8333, 0.2231], ["Si", 0.0, 0.0, 0.2231], ["Si", 0.1667, 0.3333, 0.2231], ["Si", 0.3333, 0.6667, 0.2231], ["Si", 0.3333, 0.1667, 0.2231], ["Si", 0.5, 0.5, 0.2231], ["Si", 0.6667, 0.8333, 0.2231], ["Si", 0.5, 1.0, 0.2231], ["Si", 0.6667, 0.3333, 0.2231], ["Si", 0.8333, 0.6667, 0.2231], ["Si", 0.8333, 0.1667, 0.2231], ["C", 0.1667, 0.6667, 0.2371], ["C", 0.3333, 0.0, 0.2371], ["C", 0.1667, 0.1667, 0.2371], ["C", 0.3333, 0.5, 0.2371], ["C", 0.5, 0.8333, 0.2371], ["C", 0.5, 0.3333, 0.2371], ["C", 0.6667, 0.6667, 0.2371], ["C", 0.8333, 0.0, 0.2371], ["C", 0.6667, 0.1667, 0.2371], ["C", 0.8333, 0.5, 0.2371], ["C", 0.0, 0.8333, 0.2371], ["C", 0.0, 0.3333, 0.2371], ["H", 0.1667, 0.6667, 0.2608], ["H", 0.3333, 0.0, 0.2608], ["H", 0.1667, 0.1667, 0.2608], ["H", 0.3333, 0.5, 0.2608], ["H", 0.5, 0.8333, 0.2608], ["H", 0.5, 0.3333, 0.2608], ["H", 0.6667, 0.6667, 0.2608], ["H", 0.8333, 0.0, 0.2608], ["H", 0.6667, 0.1667, 0.2608], ["H", 0.8333, 0.5, 0.2608], ["H", 0.0, 0.8333, 0.2608], ["H", 0.0, 0.3333, 0.2608], ["O", 0.8208, 0.6504, 0.6415], ["O", 0.0882, 0.9583, 0.806], ["O", 0.7191, 0.4371, 0.8547], ["O", 0.5241, 0.5678, 0.8122], ["O", 0.5776, 0.1812, 0.6933], ["O", 0.8016, 0.757, 0.8183], ["O", 0.3106, 0.0617, 0.7632], ["O", 0.8365, 0.1769, 0.9616], ["O", 0.6936, 0.0634, 0.9097], ["Si", 0.0034, 0.8444, 0.8959], ["In", 0.1196, 0.1463, 0.9327], ["O", 0.0229, 0.0158, 0.6417], ["Si", 0.6197, 0.4383, 0.8814], ["O", 0.026, 0.7075, 0.9053], ["O", 0.073, 0.7295, 0.7096], ["In", 0.2857, 0.9552, 0.9362], ["O", 0.3255, 0.1574, 0.9618], ["In", 0.971, 0.4783, 0.8294], ["Si", 0.154, 0.0501, 0.7749], ["O", 0.655, 0.8374, 0.9632], ["O", 0.3325, 0.6584, 0.6448], ["O", 0.1492, 0.7278, 0.8317], ["In", 0.7668, 0.2744, 0.7302], ["Si", 0.9592, 0.8956, 0.8303], ["In", 0.2833, 0.4253, 0.8032], ["O", 0.0501, 0.4915, 0.8696], ["O", 0.699, 0.3397, 0.6424], ["O", 0.8358, 0.875, 0.6872], ["O", 0.3245, 0.4702, 0.7569], ["In", 0.9419, 0.0417, 0.7188], ["O", 0.8712, 0.6629, 0.7488], ["In", 0.6754, 0.1956, 0.8732], ["O", 0.5321, 0.2733, 0.8949], ["O", 0.1942, 0.5084, 0.6943], ["In", 0.4178, 0.331, 0.7504], ["O", 0.493, 0.3053, 0.7935], ["O", 0.1704, 0.3644, 0.9649], ["O", 0.1715, 0.309, 0.6433], ["In", 0.2226, 0.707, 0.6796], ["O", 0.6989, 0.5297, 0.9117], ["O", 0.9863, 0.2097, 0.9116], ["O", 0.3445, 0.722, 0.7386], ["In", 0.5785, 0.3722, 0.678], ["O", 0.9197, 0.019, 0.8396], ["O", 0.1298, 0.7448, 0.77], ["Si", 0.0168, 0.6559, 0.7435], ["O", 0.5215, 0.5067, 0.8711], ["O", 0.8267, 0.3326, 0.9131], ["O", 0.1502, 0.9913, 0.9082], ["In", 0.2049, 0.702, 0.8776], ["O", 0.4999, 0.4789, 0.6447], ["In", 0.4818, 0.1065, 0.8008], ["O", 0.4164, 0.3694, 0.7034], ["O", 0.3203, 0.6558, 0.966], ["Si", 0.7187, 0.5522, 0.7336], ["O", 0.9327, 0.1927, 0.7965], ["Si", 0.9591, 0.1829, 0.8313], ["Si", 0.2183, 0.7287, 0.7995], ["In", 0.9347, 0.7494, 0.6775], ["O", 0.2901, 0.3192, 0.9121], ["O", 0.359, 0.8651, 0.905], ["O", 0.8445, 0.4701, 0.797], ["O", 0.6197, 0.8353, 0.7932], ["Si", 0.8512, 0.3436, 0.6565], ["O", 0.979, 0.49, 0.7431], ["In", 0.1659, 0.3869, 0.8842], ["O", 0.989, 0.485, 0.6415], ["O", 0.0264, 0.5047, 0.9649], ["O", 0.6048, 0.0995, 0.7606], ["O", 0.8383, 0.6602, 0.9636], ["In", 0.5306, 0.7181, 0.7444], ["O", 0.9328, 0.2199, 0.7356], ["In", 0.8796, 0.5276, 0.933], ["O", 0.6598, 0.8221, 0.6429], ["Si", 0.6362, 0.7412, 0.8185], ["O", 0.8627, 0.2359, 0.8491], ["O", 0.1286, 0.1468, 0.6922], ["O", 0.3738, 0.8729, 0.7939], ["O", 0.4998, 0.0115, 0.6435], ["O", 0.1338, 0.2998, 0.8388], ["In", 0.6724, 0.4833, 0.8098], ["O", 0.6505, 0.3784, 0.7388], ["In", 0.5295, 0.8753, 0.93], ["O", 0.0359, 0.9778, 0.7497], ["In", 0.7599, 0.0393, 0.7743], ["O", 0.8646, 0.8455, 0.9081], ["O", 0.3373, 0.5968, 0.8661], ["In", 0.4801, 0.3405, 0.9359], ["O", 0.6098, 0.7762, 0.8522], ["Si", 0.6724, 0.8422, 0.6784], ["O", 0.6014, 0.5739, 0.7518], ["O", 0.4775, 0.9879, 0.9623], ["In", 0.7064, 0.708, 0.9364], ["In", 0.1335, 0.4316, 0.7372], ["O", 0.7304, 0.9134, 0.7384], ["O", 0.5413, 0.7069, 0.9088], ["In", 0.3697, 0.5081, 0.6761], ["Si", 0.5021, 0.6489, 0.8748], ["O", 0.214, 0.2214, 0.7804], ["O", 0.8403, 0.1965, 0.6426], ["O", 0.1392, 0.8034, 0.647], ["O", 0.5438, 0.7012, 0.6947], ["O", 0.8588, 0.3704, 0.6903], ["Si", 0.1803, 0.5146, 0.9516], ["O", 0.377, 0.9145, 0.6956], ["O", 0.184, 0.5363, 0.9176], ["O", 0.5314, 0.0851, 0.8419], ["O", 0.9978, 0.0041, 0.9641], ["O", 0.7401, 0.5721, 0.6979], ["Si", 0.8384, 0.1956, 0.9255], ["Si", 0.5279, 0.0248, 0.679], ["O", 0.5132, 0.5155, 0.9628], ["O", 0.6637, 0.3495, 0.9617], ["O", 0.6536, 0.9831, 0.6856], ["O", 0.3075, 0.1638, 0.6446], ["Si", 0.1576, 0.1574, 0.6579], ["In", 0.3779, 0.9228, 0.7449], ["O", 0.1512, 0.8121, 0.9657], ["O", 0.008, 0.8475, 0.8598], ["O", 0.1883, 0.5596, 0.7988]]}, "definitions": "The barrier for holes is the channel's valence edge less the insulator's, and that for electrons is the insulator's conduction edge less the channel's. By our own rule, the glass's valence edge passes over one filled level for every 20 anions, which in oxides usually puts it 0.2 to 0.7 eV under the highest, and with nitrogen can put it further. Its conduction edge passes over up to as many empty levels that are spread over fewer than ten atoms.", "run_times": ["r²SCAN and HSE06 on the channel's crystal (8 atoms): 8 s on 16 vCPUs (Intel Xeon).", "melt, quench and vibrations of the glass with PET-MAD, 6 runs (116 atoms): 1,939 to 2,180 s each on 4 vCPUs (AMD EPYC).", "r²SCAN relaxation of the glass in the DFT code, 6 runs (116 atoms): 152 to 757 s each on 16 vCPUs (AMD EPYC, Intel Xeon).", "levels of the glass in the DFT code, once with HSE06 and twice with dielectric-dependent PBE0, 6 runs (116 atoms): 244 to 493 s each on 16 vCPUs (AMD EPYC, Intel Xeon).", "melt and quench of the insulator on the channel with PET-MAD, 10 runs (288 atoms): 584 to 1,911 s each on 16 vCPUs (AMD EPYC, Intel Xeon).", "r²SCAN relaxation of the stack in the DFT code, 10 runs (384 atoms): 197 to 562 s each on 16 vCPUs (AMD EPYC, Intel Xeon)."]}